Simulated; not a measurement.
{"material": "amorphous Ti₀.₈Ga₀.₂O₁.₉ on InGaAs₂", "family": "amorphous insulators on silicon, germanium and other cubic channels", "design": {"channel": "InGaAs2", "host": "Ti", "guest": "Ga", "share": 0.2, "nitrogen": 0}, "what": "one cell of amorphous Ti₀.₈Ga₀.₂O₁.₉", "formula": "Ga8Ti32O76", "method": "Quenched from the melt with the learned potential PET-MAD, which also gave the vibrations, and relaxed with its cell in r²SCAN (our DFT code). The gap with vibrations is from one snapshot, so its difference from the gap at rest is noisy. A gap is at Γ. It passes over one filled level for every 20 anions, and up to as many empty ones that are spread over fewer than ten atoms. Our DFT code is version 0.2.0, and VASP is version 6.6.1, in our patched build r10. PET-MAD gives forces in two ways, as the gradient of its energy and by a quicker direct prediction, which needn't agree with it. This cell was quenched with the gradient, and the glasses in the method's own check against measurements with the direct forces. The optical permittivity is from r²SCAN in VASP.", "check_against_measurements": {"summary": "This method failed its check, against internal photoemission from one group on 12 channels and photoemission from seven groups on silicon. Between channels, a change in the insulator's conduction edge over the channel's valence edge was 0.68 eV off (root mean square), where 0.5 was allowed and predicting no change gives 0.70. A change of insulator was 0.69 eV off for electrons, against 0.64, and 0.87 for holes, against 0.92. Without silica, both were about twice as far off as predicting no change. Against internal photoemission, the conduction edges of insulators other than silica lay 0.5 eV too low on silicon, on average, and 0.5 eV too high on germanium. Barriers for holes were 0.7 eV too high on average, and Al₂O₃'s and HfO₂'s on silicon 0.9 to 2.3 eV too high. Nine of the alloy channels weren't compared, SiGe among them. The channel's gap, which the barrier for electrons subtracts, is unchecked, as are the density, the permittivity and the bonds.", "properties": {}}, "caveats": ["By our own rule, a cell is partly crystallised if its cations' strongest Bragg peak is over half a perfect crystal's. Glassy ones have 0.15 to 0.4 of it, and some lie between.", "The hybrid's gaps of these glasses can miss those of real films by about 2 eV either way. Silica's is 9.9 eV against a measured 8.9 (Afanas'ev and Stesmans, 2000)."], "quench_ps": 14.1, "partly_crystallised": false, "density_g_cm3": 3.666, "optical_permittivity_zz": 4.472, "gap_ev": {"r2scan": 3.323, "hse06": 4.534, "dielectric_dependent_pbe0": 5.045, "dielectric_dependent_pbe0_with_vibrations": 4.775}, "cations": {"Ga": {"anions_around": 4.625, "median_bond_angstrom": 1.873}, "Ti": {"anions_around": 5.375, "median_bond_angstrom": 1.934}}, "largest_force_left_ev_angstrom": 0.04, "structure_from_learned_potential": {"lattice_angstrom": [[11.608, 0.0, 0.0], [0.0, 11.608, 0.0], [0.0, 0.0, 11.608]], "sites_fractional": [["O", 0.3604, 0.0469, 0.4221], ["O", 0.5715, 0.6807, 0.6205], ["O", 0.3613, 0.5182, 0.3532], ["O", 0.3717, 0.9878, 0.9171], ["Ti", 0.4273, 0.0388, 0.0866], ["Ti", 0.9952, 0.4527, 0.4219], ["Ga", 0.5597, 0.8103, 0.1641], ["Ti", 0.1594, 0.2557, 0.7202], ["O", 0.1225, 0.0769, 0.4573], ["O", 0.1582, 0.9392, 0.7837], ["O", 0.3582, 0.0359, 0.6981], ["Ti", 0.7661, 0.731, 0.076], ["O", 0.732, 0.1341, 0.697], ["O", 0.1102, 0.2833, 0.0886], ["Ga", 0.47, 0.316, 0.0542], ["Ti", 0.9043, 0.7015, 0.7907], ["Ga", 0.6183, 0.7766, 0.7476], ["O", 0.8093, 0.6563, 0.9343], ["O", 0.9951, 0.5607, 0.7984], ["Ti", 0.9164, 0.4552, 0.698], ["O", 0.4962, 0.1296, 0.223], ["Ti", 0.1018, 0.2036, 0.3727], ["O", 0.9123, 0.4875, 0.5519], ["Ti", 0.1631, 0.528, 0.7549], ["O", 0.718, 0.4465, 0.9921], ["O", 0.8647, 0.5025, 0.3406], ["Ti", 0.3808, 0.13, 0.8371], ["O", 0.1237, 0.9097, 0.2884], ["O", 0.5777, 0.9254, 0.7295], ["O", 0.4647, 0.266, 0.4269], ["O", 0.7752, 0.7926, 0.7259], ["O", 0.4828, 0.2462, 0.7674], ["O", 0.7715, 0.5549, 0.7294], ["Ti", 0.7307, 0.6205, 0.3543], ["O", 0.5745, 0.6601, 0.3356], ["O", 0.584, 0.6584, 0.8469], ["O", 0.272, 0.4061, 0.7635], ["O", 0.7075, 0.8214, 0.2319], ["O", 0.1279, 0.5335, 0.4544], ["Ti", 0.9975, 0.964, 0.2119], ["Ti", 0.1877, 0.671, 0.4765], ["Ti", 0.8627, 0.1823, 0.8118], ["O", 0.5571, 0.4191, 0.2996], ["Ti", 0.6268, 0.5209, 0.6345], ["O", 0.063, 0.7589, 0.4567], ["O", 0.4438, 0.4222, 0.941], ["O", 0.005, 0.2985, 0.4455], ["O", 0.196, 0.6007, 0.887], ["Ti", 0.9713, 0.2049, 0.1023], ["O", 0.3813, 0.7728, 0.7515], ["Ti", 0.4153, 0.6636, 0.3484], ["Ti", 0.4145, 0.3742, 0.3168], ["Ti", 0.9101, 0.9195, 0.9779], ["O", 0.019, 0.1413, 0.2503], ["O", 0.8929, 0.0231, 0.8433], ["O", 0.0027, 0.5851, 0.0761], ["O", 0.56, 0.0822, 0.5347], ["O", 0.0538, 0.4431, 0.2553], ["Ti", 0.4031, 0.6644, 0.6458], ["Ga", 0.6309, 0.3583, 0.4311], ["O", 0.308, 0.9743, 0.1601], ["Ti", 0.0198, 0.9823, 0.7449], ["O", 0.4329, 0.1754, 0.9912], ["Ti", 0.4341, 0.3993, 0.7919], ["O", 0.3724, 0.7072, 0.4976], ["O", 0.652, 0.0244, 0.3266], ["O", 0.0706, 0.3911, 0.6991], ["O", 0.7947, 0.7395, 0.4324], ["Ti", 0.4918, 0.1121, 0.3933], ["O", 0.9901, 0.0448, 0.0617], ["O", 0.9434, 0.8444, 0.1234], ["O", 0.4177, 0.7771, 0.2247], ["Ti", 0.1885, 0.3782, 0.1819], ["Ti", 0.7515, 0.9077, 0.3578], ["O", 0.5442, 0.9454, 0.0866], ["O", 0.4546, 0.5107, 0.6667], ["Ga", 0.8486, 0.8065, 0.5778], ["O", 0.7956, 0.616, 0.1916], ["O", 0.6305, 0.353, 0.5907], ["O", 0.3636, 0.3465, 0.1665], ["O", 0.2224, 0.2951, 0.321], ["Ti", 0.6917, 0.5547, 0.8788], ["Ga", 0.2786, 0.0565, 0.5572], ["Ti", 0.9174, 0.4992, 0.1801], ["Ga", 0.3147, 0.9081, 0.7884], ["Ti", 0.0855, 0.9152, 0.4721], ["Ti", 0.2552, 0.8334, 0.2126], ["O", 0.6164, 0.2787, 0.1075], ["O", 0.2434, 0.194, 0.8419], ["O", 0.768, 0.8777, 0.9962], ["O", 0.6111, 0.4313, 0.7842], ["Ti", 0.1496, 0.6228, 0.0366], ["O", 0.9539, 0.7099, 0.6462], ["O", 0.9772, 0.8245, 0.8641], ["Ti", 0.6557, 0.0129, 0.6287], ["O", 0.8981, 0.9548, 0.3356], ["O", 0.2309, 0.2076, 0.5981], ["O", 0.1971, 0.7665, 0.0886], ["O", 0.8822, 0.3559, 0.1267], ["O", 0.2303, 0.6212, 0.6436], ["Ga", 0.6503, 0.2742, 0.7328], ["O", 0.702, 0.2453, 0.3466], ["O", 0.6195, 0.7006, 0.0663], ["O", 0.2145, 0.9027, 0.5489], ["O", 0.2262, 0.5165, 0.114], ["Ti", 0.7528, 0.2992, 0.0222], ["O", 0.9151, 0.2365, 0.9491], ["O", 0.7115, 0.2299, 0.8844], ["Ti", 0.6685, 0.1626, 0.2239], ["O", 0.744, 0.9245, 0.5264], ["O", 0.9742, 0.9324, 0.5977], ["O", 0.247, 0.7152, 0.3289], ["O", 0.0274, 0.1487, 0.7332], ["O", 0.8444, 0.321, 0.7291], ["O", 0.6794, 0.5187, 0.4767], ["O", 0.7967, 0.1581, 0.1319]]}, "structure_after_r2scan": {"lattice_angstrom": [[11.282, -0.231, -0.218], [-0.231, 11.689, -0.399], [-0.218, -0.399, 11.376]], "sites_fractional": [["O", 0.3762, 0.9432, 0.3879], ["O", 0.5679, 0.6911, 0.615], ["O", 0.345, 0.492, 0.322], ["O", 0.3617, 0.9921, 0.9002], ["Ti", 0.4331, 0.0212, 0.0615], ["Ti", 0.9791, 0.4438, 0.4123], ["Ga", 0.5517, 0.7821, 0.136], ["Ti", 0.1586, 0.272, 0.7161], ["O", 0.1518, 0.0505, 0.4694], ["O", 0.1529, 0.944, 0.7614], ["O", 0.3533, 0.027, 0.6722], ["Ti", 0.7994, 0.7575, 0.0925], ["O", 0.7288, 0.1592, 0.6904], ["O", 0.1283, 0.296, 0.1101], ["Ga", 0.4768, 0.3044, 0.0656], ["Ti", 0.898, 0.7069, 0.7762], ["Ga", 0.6034, 0.8006, 0.7498], ["O", 0.8231, 0.6699, 0.9467], ["O", 0.0053, 0.5819, 0.7829], ["Ti", 0.907, 0.4586, 0.6923], ["O", 0.5111, 0.112, 0.2055], ["Ti", 0.1377, 0.2094, 0.417], ["O", 0.87, 0.4292, 0.5377], ["Ti", 0.1642, 0.5377, 0.7506], ["O", 0.7771, 0.4596, 0.0346], ["O", 0.8419, 0.4962, 0.3295], ["Ti", 0.3889, 0.1321, 0.8223], ["O", 0.1276, 0.909, 0.2839], ["O", 0.5803, 0.9514, 0.7281], ["O", 0.3632, 0.1759, 0.3865], ["O", 0.7665, 0.8037, 0.726], ["O", 0.4854, 0.2586, 0.7638], ["O", 0.7849, 0.5672, 0.7324], ["Ti", 0.7238, 0.6162, 0.3582], ["O", 0.5682, 0.6271, 0.3087], ["O", 0.6024, 0.6642, 0.8266], ["O", 0.2696, 0.41, 0.7655], ["O", 0.6964, 0.8298, 0.2166], ["O", 0.0874, 0.5456, 0.4798], ["Ti", 0.01, 0.9813, 0.2133], ["Ti", 0.1728, 0.6866, 0.4677], ["Ti", 0.8676, 0.1923, 0.8197], ["O", 0.54, 0.3577, 0.3849], ["Ti", 0.6279, 0.5467, 0.6668], ["O", 0.0343, 0.753, 0.4186], ["O", 0.4406, 0.4136, 0.9631], ["O", 0.0117, 0.2907, 0.4353], ["O", 0.2165, 0.6064, 0.8895], ["Ti", 0.9942, 0.2133, 0.1226], ["O", 0.4007, 0.7844, 0.7469], ["Ti", 0.4028, 0.6364, 0.3284], ["Ti", 0.3936, 0.3285, 0.3372], ["Ti", 0.8957, 0.936, 0.9654], ["O", 0.0508, 0.1358, 0.263], ["O", 0.8749, 0.0332, 0.8364], ["O", 0.0089, 0.5697, 0.0619], ["O", 0.5359, 0.0892, 0.5163], ["O", 0.0563, 0.4722, 0.2594], ["Ti", 0.4014, 0.6598, 0.6399], ["Ga", 0.693, 0.3786, 0.4639], ["O", 0.3166, 0.9699, 0.1513], ["Ti", 0.011, 0.9901, 0.7409], ["O", 0.4584, 0.166, 0.9791], ["Ti", 0.4349, 0.4054, 0.8084], ["O", 0.3703, 0.6787, 0.4838], ["O", 0.6616, 0.0345, 0.3309], ["O", 0.0629, 0.3978, 0.6977], ["O", 0.7754, 0.758, 0.4249], ["Ti", 0.4713, 0.0686, 0.3629], ["O", 0.9951, 0.0485, 0.0631], ["O", 0.9368, 0.85, 0.1124], ["O", 0.4151, 0.7549, 0.2117], ["Ti", 0.1971, 0.4145, 0.2088], ["Ti", 0.7517, 0.9156, 0.3555], ["O", 0.5234, 0.9036, 0.0498], ["O", 0.4529, 0.5197, 0.6864], ["Ga", 0.827, 0.8167, 0.5779], ["O", 0.8216, 0.6441, 0.1995], ["O", 0.6419, 0.3821, 0.6177], ["O", 0.3692, 0.316, 0.1789], ["O", 0.2154, 0.3256, 0.347], ["Ti", 0.684, 0.5806, 0.9312], ["Ga", 0.2946, 0.9907, 0.5211], ["Ti", 0.9034, 0.5072, 0.1602], ["Ga", 0.3082, 0.9055, 0.767], ["Ti", 0.0603, 0.903, 0.4544], ["Ti", 0.2673, 0.8378, 0.2182], ["O", 0.6292, 0.2981, 0.1332], ["O", 0.2554, 0.1994, 0.8282], ["O", 0.7543, 0.8793, 0.9887], ["O", 0.6144, 0.4516, 0.8233], ["Ti", 0.1597, 0.6208, 0.037], ["O", 0.9387, 0.7144, 0.629], ["O", 0.9724, 0.8465, 0.8528], ["Ti", 0.6419, 0.0372, 0.6187], ["O", 0.911, 0.9555, 0.3423], ["O", 0.2062, 0.242, 0.5764], ["O", 0.1922, 0.7698, 0.0907], ["O", 0.9003, 0.3398, 0.1618], ["O", 0.2291, 0.6305, 0.6449], ["Ga", 0.6602, 0.2999, 0.7527], ["O", 0.7429, 0.2613, 0.3645], ["O", 0.628, 0.6647, 0.0568], ["O", 0.201, 0.85, 0.5321], ["O", 0.2487, 0.5275, 0.1155], ["Ti", 0.7676, 0.2995, 0.0453], ["O", 0.9254, 0.2364, 0.9654], ["O", 0.7115, 0.2392, 0.8994], ["Ti", 0.6799, 0.1759, 0.2412], ["O", 0.7323, 0.9413, 0.5253], ["O", 0.9626, 0.9335, 0.589], ["O", 0.2356, 0.7028, 0.32], ["O", 0.0204, 0.1584, 0.7377], ["O", 0.8443, 0.3427, 0.7648], ["O", 0.6842, 0.5436, 0.4917], ["O", 0.7933, 0.1512, 0.1379]]}, "run_times": ["r²SCAN and HSE06 on the channel's crystal in our DFT code (8 atoms): 279 s on 16 vCPUs (AMD EPYC).", "melt and quench of the insulator on the channel with PET-MAD, 10 runs (245 atoms): 1,042 to 2,178 s each on 16 vCPUs (AMD EPYC).", "r²SCAN relaxation of the stack in our DFT code, 10 runs (245 atoms): 203 to 602 s each on 16 vCPUs (AMD EPYC, Intel Xeon).", "melt, quench and vibrations of the glass with PET-MAD, on its energy's gradient, 6 runs (116 atoms): 4,272 to 4,612 s each on 4 vCPUs (AMD EPYC).", "r²SCAN relaxation of the glass in our DFT code, 6 runs (116 atoms): 158 to 660 s each on 16 vCPUs (AMD EPYC).", "levels of the glass in our DFT code, once with HSE06 and twice with dielectric-dependent PBE0, 6 runs (116 atoms): 365 to 1,112 s each on 16 vCPUs (AMD EPYC, Intel Xeon)."]}